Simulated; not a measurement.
{"formula": "Hf4AuPN2", "space_group": "P-6m2", "property": "relaxed structure and formation energy", "method": {"name": "r²SCAN", "program": "dft", "known_error": "On compounds other than oxides and halides in our tests, it missed measured formation enthalpies by 0.06 eV per atom and volumes by 1.6% on average. Its competing phases and elements may have used any of our builds. Put on one zero, their energies agreed within 0.13 meV per atom in nine of ten, but about one magnetic run in fifty ended in another state."}, "notes": ["A learned potential took the relaxation's first steps, and DFT finished it. No distortion of lower symmetry was looked for, except any that an order of spins or orbitals brings, so the crystal may be unstable against one.", "The values with spin–orbit coupling rest on a further run, with no atom moved. All the others leave it out.", "The hull is built from a list of measured and predicted phases of these elements, in the same method. Most of those were relaxed by a learned potential and then loosely by DFT, which in a few left the potential's cell as it was.", "In our tests the cohesive energies of 22 transition metals missed by 0.4 eV per atom on average, and a compound carries its elements' errors in proportion.", "The states at the Fermi level are averaged over about 0.1 eV.", "A label such as Hf1 counts that element's sites, in the structure's order.", "The formation energy is relative to hcp Hf, fcc Au, black P (measured enthalpies usually start from red P or else from white P, which lies higher) and N₂ molecules.", "Our list of phases has no other structure of this formula, so none was compared."], "structure": {"cell": {"a": 3.307, "c": 12.849}, "sites": [["Hf", "2g", 0, 0, 0.3629], ["Hf", "2h", "1/3", "2/3", 0.1707], ["Au", "1a", 0, 0, 0], ["P", "1d", "1/3", "2/3", 0.5], ["N", "2i", "2/3", "1/3", 0.2639]], "relaxed_in": "r²SCAN", "before_relaxation": {"source": "a calculated one from the Open Quantum Materials Database", "space_group": "P-6m2", "cell": {"a": 3.302, "c": 12.937}, "sites": [["Hf", "2g", 0, 0, 0.363], ["Hf", "2h", "1/3", "2/3", 0.1717], ["Au", "1a", 0, 0, 0], ["P", "1d", "1/3", "2/3", 0.5], ["N", "2i", "2/3", "1/3", 0.2639]]}}, "values": {"formation_energy_eV_per_atom": -1.366, "energy_above_hull_meV_per_atom": 111, "cohesive_energy_eV_per_atom": 6.59, "band_gap_eV": 0.0, "states_at_fermi_level_per_eV_per_atom": 0.27, "unenhanced_sommerfeld_coefficient_mJ_per_K2_per_mol_of_atoms": 0.63, "density_g_per_cm3": 13.23, "volume_Å3_per_atom": 15.21, "magnetic_order": "none", "formation_energy_with_spin_orbit_eV_per_atom": -1.372, "band_gap_with_spin_orbit_eV": 0.0, "states_at_fermi_level_with_spin_orbit_per_eV_per_atom": 0.26, "dimensions_of_bonding": 3, "is_polar": false, "nearest_neighbours_Å": {"Hf–N": 2.25, "Hf–P": 2.6, "Hf–Au": 2.91}, "neighbours": {"Hf1": "3 N at 2.29 Å, 3 P at 2.60 Å and 10 Hf (3 at 3.12, 6 at 3.31 and 1 at 3.52 Å) [HfN₃P₃ octahedron, angles 79 to 94°]", "Hf2": "3 N at 2.25 Å, 3 Au at 2.91 Å and 9 Hf (3 at 3.12 and 6 at 3.31 Å)", "Au": "6 Hf at 2.91 Å and 6 Au at 3.31 Å [anticuboctahedron]", "P": "6 Hf at 2.60 Å", "N": "6 Hf (3 at 2.25 and 3 at 2.29 Å)"}, "lowest_mixture_of_other_formulas": [{"formula": "Hf2AuN", "space_group": "Cmcm", "share_of_atoms": 0.5, "formation_energy_eV_per_atom": -1.276, "structure_is_from": "Alexandria"}, {"formula": "HfN", "space_group": "P6_3/mmc", "share_of_atoms": 0.25, "formation_energy_eV_per_atom": -1.918, "structure_is_from": "OQMD"}, {"formula": "HfP", "space_group": "P6_3/mmc", "share_of_atoms": 0.25, "formation_energy_eV_per_atom": -1.437, "structure_is_from": "the Materials Project"}], "energy_above_that_mixture_meV_per_atom": 111}, "notes_on_the_results": {"notes": ["Through its 3 P and 3 N, Hf1 shares a face with 1 Hf, edges with 9 Hf, and corners with 9 Hf (Hf–N/P–Hf 137 to 178°). Through its 3 N, Hf2 shares edges with 3 Hf, and corners with 9 Hf (Hf–N–Hf 94 to 178°). That count leaves out Au.", "The HfN in the mixture lies 39 meV per atom below a measured form, which is in space group Fm-3m (COD 1539063).", "No lower state came from starting with parallel spins.", "Its electrons could fill whole bands, but these overlap the next by at least 1.18 eV."]}, "run_times": {"relaxation_and_ground_state": ["The learned potential PET-MAD, first guess at the structure, which DFT may not use (8 atoms): 11 s on 4 vCPUs (Intel Xeon).", "r²SCAN single point, 5 runs (8 atoms): from 8 s (363 k-points, light settings) to 21 s (900 k-points) on 4 vCPUs (AMD EPYC), summing to 79 s.", "r²SCAN relaxation (8 atoms, 363 k-points, 6 steps): 20 s on 4 vCPUs (AMD EPYC).", "r²SCAN relaxation (8 atoms, 900 k-points, 5 steps): 10 s on 16 vCPUs (AMD EPYC).", "r²SCAN single point with band energies (8 atoms, 432 k-points, bands at 150 k-points): 32 s on 4 vCPUs (AMD EPYC).", "r²SCAN single point with density of states (8 atoms, 243 k-points, 1,944-point k-mesh for the density of states): 24 s on 4 vCPUs (AMD EPYC).", "r²SCAN+SOC single point with density of states (8 atoms, 243 k-points, 1,944-point k-mesh for the density of states): 20 s on 16 vCPUs (AMD EPYC).", "Together these used 19 vCPU-minutes."]}}